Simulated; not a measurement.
{"property": "binding energies and charge levels of a defect pair", "host": "zinc-blende ZnSe", "formula": "ZnSe", "space_group": "F-43m", "defect": "N on a site of Se next to N on a site of Se", "symbol": "N_Se–N_Se", "method": "The defects' values and the gaps are calculated by DFT, and not measured. The main ones are the hybrid HSE06's, with r²SCAN's beside them where those were obtained. The program is the DFT code (and for some runs version 0.2.0), a plane-wave PAW code, at 420 eV, with one mean-value k-point in each supercell. In every functional the cell is held at r²SCAN's lattice, and the host's sites and the distances between them are r²SCAN's. At each charge r²SCAN relaxed many starts in the small cell (sites, bonds made or broken, spins and random moves), and the best of those in the main cell. HSE06 then relaxed the best few at the charges that might be stable, with further starts where a carrier might settle on one atom. Charged cells have Kumagai and Oba's correction (Phys. Rev. B 89, 195205), by our own code, with the static permittivity. Band edges are the perfect crystal's in the same functional, a hybrid's from a coarse mesh plus r²SCAN's change to a fine one, and they aren't shifted to the measured gap. As a check of the size, r²SCAN's lowest structures were relaxed again in the large cell. There is no spin–orbit coupling, dispersion term or vibrational energy. Each run's spin is collinear and fixed. Open shells with no net spin were tried only on dangling bonds in a covalent crystal, or where some moments had turned over by themselves. Holes on separate anions were mostly tried only with parallel spins, so their net spin is undecided.", "known_error": "Against 60 measured levels of pairs, most of them in Si and none a deep one in an oxide, this method's HSE06 missed by 0.09 eV on average and by at most 0.42, so close levels or spins may be in the wrong order, and 14 of the 60 came out metastable or at or beyond a band's edge. Against 18 measured binding energies HSE06 missed by 0.21 eV on average and by at most 0.74, nearly always binding too strongly. Other functionals' values weren't checked against measurements. Levels in wide-gap oxides and nitrides are probably less sure, since they move with the share of exact exchange. The large cell moved about 95% of r²SCAN's levels and bindings by 0.09 eV or less, though it tends to move a layered host's further. Searching 61 defects again, with three times the random moves, found a lower state in HSE06 for 5 of them, by 0.2 to 0.5 eV, and at 7 of 183 stable charges.", "definitions": "The two parts are nearest neighbours of their kinds of site, and an interstitial lies beside its partner or on an atom beside it. A binding energy is the separate parts' energy less the pair's, so it's positive where they attract. At a fixed charge the parts share it in the cheapest way that their counted states allow, which may leave a hole (h⁺) or an electron (e⁻) to the crystal. At a given Fermi level each has its own stable charge, and electrons come and go at that level. A neutral defect is the lowest of its neutral state and its charged ones with their carriers given to the crystal, at the band's edge or self-trapped. Each charge has the lowest sites, shape and spin that were found for it, so a level may join states on unlike sites. Levels are thermodynamic. Stable charges, structures and unlabelled values are HSE06's. A level at or just beyond an edge is of a localised state, and may lie inside the real gap, above all where HSE06's is too narrow. Another functional's values are for the same charges, from its own valence band, and may lie outside its own gap. They're left out where no such state was obtained in it, or its lowest isn't counted. A state isn't counted if a carrier has over 30% of its weight spread on the far half of the atoms, so shallow, hydrogen-like levels are missing, and such a donor or acceptor shows as charged across the gap. Nor is one in which the host breaks down at an extreme charge, by joining its anions with more holes than the parts bring or by further atoms leaving their sites, though most that have a milder charge's shape do count, as do most pairs with v_O at +2. Such states weren't searched in full. A state's energy is its cell's less the perfect cell's, with its electrons exchanged at the valence band's top and no reservoir for its atoms. Its nearest atoms are in Å from its middle. An atom's moment is the spin in its share of the cell, which can be a neighbour's dangling bond's. A small v is a vacancy.", "notes_with_values_in_HSE06_unless_they_name_another_method": ["Some of these results are doubtful; see the notes after them."], "band_gap_eV": {"HSE06": 2.42, "r2SCAN": 1.87}, "binding_energies": {"at_fixed_charge": [{"reaction": "N_Se(-1) + N_Se(-1) + 5 h⁺ → N_Se–N_Se(+3)", "binding_eV": {"HSE06": 3.5}}, {"reaction": "N_Se(-1) + N_Se(-1) + 4 h⁺ → N_Se–N_Se(+2)", "binding_eV": {"HSE06": 3.17}}, {"reaction": "N_Se(-1) + N_Se(-1) → N_Se–N_Se(-2)", "binding_eV": {"HSE06": -0.57, "r2SCAN": -0.55, "r2SCAN_in_the_large_cell": -0.53}}], "by_fermi_level_in_HSE06": [{"fermi_level": "the valence band's top", "reaction": "N_Se(-1) + N_Se(-1) → N_Se–N_Se(+3) + 5 e⁻", "doubt": "Undecided, since in HSE06 it would move by +0.6 eV with the rearranged states that aren't counted.", "binding_eV": {"HSE06": 3.5}}, {"fermi_level": "mid-gap", "reaction": "N_Se(-1) + N_Se(-1) → N_Se–N_Se(-2)", "binding_eV": {"HSE06": -0.57}}, {"fermi_level": "the conduction band's bottom", "reaction": "N_Se(-1) + N_Se(-1) → N_Se–N_Se(-2)", "binding_eV": {"HSE06": -0.57}}], "between_neutral_defects_in_HSE06": {"binding_eV": {"HSE06": 0.19}, "with_their_carriers_in_the_crystal": ["N_Se–N_Se(-1)", "N_Se(-1)"]}, "further_apart_in_r2SCAN": {"charge": -2, "about": "Some pairings beyond nearest neighbours, on the nearest pair's kinds of site, each relaxed once at its spin, with no search. A negative energy means that it's bound more strongly.", "pairings": [{"sites_apart_Å": 5.67, "energy_above_the_nearest_pair_eV": {"r2SCAN": -0.23}}]}}, "stable_charges_in_HSE06": [3, 2, -2], "charge_transition_levels": [{"transition": "(+3/+2)", "above_valence_band_eV": {"HSE06": 0.33, "r2SCAN": 0.07, "r2SCAN_in_the_large_cell": 0.08}, "below_conduction_band_in_HSE06_eV": 2.09}, {"transition": "(+2/-2)", "above_valence_band_eV": {"HSE06": 0.94, "r2SCAN": 0.47, "r2SCAN_in_the_large_cell": 0.46}, "below_conduction_band_in_HSE06_eV": 1.48}], "levels_of_metastable_charges_between": [{"transition": "(+2/+1)", "above_valence_band_eV": {"HSE06": 1.47, "r2SCAN": 0.98}, "below_conduction_band_in_HSE06_eV": 0.95}, {"transition": "(-1/-2)", "above_valence_band_eV": {"HSE06": 0.76, "r2SCAN": 0.37}, "below_conduction_band_in_HSE06_eV": 1.65}], "parts_alone": {"N_Se": {"stable_charges_in_HSE06": [-1], "charge_transition_levels": []}}, "states": [{"method": "HSE06", "charge": 3, "stable_for_fermi_levels_eV": [0.0, 0.33], "net_spin_μB": 1, "structure": "One N lies 0.77 Å from a 4-fold site of Se, with 1 N at 1.16 Å and 2 Zn at 2.09 to 2.22 Å. One N lies 0.71 Å from a 4-fold site of Se, with 1 N at 1.16 Å and 1 Zn at 2.11 Å. A 4-fold site of Se is empty, 4.19 Å from the N and 3.87 Å from the N. Those two atoms are 1.16 Å apart. Its largest moments, in μB, are 0.54 on N and 0.24 on N.", "energy_eV": {"HSE06": 10177.414}, "of_which_Kumagai_Oba_correction_eV": 0.804, "nearest_atoms": ["N 0.58 0.96 -1.13", "N -0.42 1.09 -0.56", "Zn 1.97 -0.26 -0.16", "Zn -1.78 2.39 0.40", "Zn 1.43 2.31 -2.68", "Zn 1.60 -3.82 3.45", "Zn -1.91 -3.85 -0.07", "Zn -1.93 -0.29 3.46", "Se -0.18 3.66 1.68", "Se 2.71 3.64 -1.12", "Zn -1.92 -0.96 -2.94"], "next_state_found": {"method": "HSE06", "higher_by_eV": {"HSE06": 0.03}, "net_spin_μB": 1, "structure": "One N lies 0.63 Å from a 4-fold site of Se, with 1 N at 1.16 Å and 2 Zn at 2.27 to 2.31 Å. One N lies 0.83 Å from a 4-fold site of Se, with 1 N at 1.16 Å and 1 Zn at 2.01 Å. A 4-fold site of Se is empty, 4.38 Å from the N and 3.30 Å from the N. Those two atoms are 1.16 Å apart. Its largest moments, in μB, are 0.46 on N and 0.31 on N."}}, {"method": "HSE06", "charge": 2, "stable_for_fermi_levels_eV": [0.33, 0.94], "net_spin_μB": 0, "structure": "One Zn lies between the sites, with 2 Se at 2.55 to 2.72 Å, 2 Zn at 2.72 to 2.78 Å and 1 N at 2.85 Å. One N lies 0.66 Å from a 4-fold site of Se, with 1 N at 1.09 Å, 4 Zn at 2.85 to 3.57 Å and 2 Se at 3.43 to 3.62 Å. One N lies 0.49 Å from a 4-fold site of Se, with 1 N at 1.09 Å and 1 Zn at 2.54 Å. A 4-fold site of Se is empty, 1.46 Å from the Zn, 3.35 Å from the N and 4.42 Å from the N. A 4-fold site of Zn is empty, 1.28 Å from the Zn, 1.93 Å from the N and 2.67 Å from the N. The two empty sites are 2.45 Å apart.", "energy_eV": {"HSE06": 10177.744}, "of_which_Kumagai_Oba_correction_eV": 0.307, "nearest_atoms": ["Zn 0.63 -1.10 0.79", "N -0.55 0.94 -0.82", "N -0.31 1.66 -1.60", "Zn -1.58 -2.74 0.35", "Se 2.03 1.15 1.45", "Se 2.13 -1.45 -1.23", "Zn 0.77 -2.89 2.84", "Zn 1.13 3.14 -3.08", "Zn -2.26 0.23 3.26", "Zn -2.37 3.22 0.50", "Zn -2.37 -0.43 -3.08"], "next_state_found": {"method": "HSE06", "higher_by_eV": {"HSE06": 0.35}, "net_spin_μB": 2, "structure": "One N lies 0.69 Å from a 4-fold site of Se, with 1 N at 1.27 Å and 2 Zn at 1.96 to 2.06 Å. One N lies 0.58 Å from a 4-fold site of Se, with 1 N at 1.27 Å and 2 Zn at 2.06 Å. A 4-fold site of Se is empty, 4.23 Å from the N and 4.05 Å from the N. Those two atoms are 1.27 Å apart. Its largest moments, in μB, are 0.82 on N and 0.79 on N."}}, {"method": "HSE06", "charge": 1, "stable_for_fermi_levels_eV": null, "net_spin_μB": 1, "structure": "One Zn lies between the sites, with 1 Zn at 2.49 Å and 2 Se at 2.59 Å. One N lies 0.68 Å from a 4-fold site of Se, with 1 N at 1.16 Å and 2 Zn at 2.20 Å. One N lies 0.72 Å from a 4-fold site of Se, with 1 N at 1.16 Å and 1 Zn at 2.06 Å. A 4-fold site of Se is empty, 1.59 Å from the Zn, 4.54 Å from the N and 4.07 Å from the N. A 4-fold site of Zn is empty, 1.22 Å from the Zn, 2.95 Å from the N and 2.82 Å from the N. The two empty sites are 2.45 Å apart. Its largest moments, in μB, are 0.55 on N and 0.24 on N.", "energy_eV": {"HSE06": 10179.211}, "of_which_Kumagai_Oba_correction_eV": 0.035}, {"method": "HSE06", "charge": -1, "stable_for_fermi_levels_eV": null, "net_spin_μB": 1, "structure": "One N lies on a 4-fold site of Se, with 4 Zn at 1.91 to 1.98 Å. One N lies 0.51 Å from a 4-fold site of Se, with 3 Zn at 1.96 Å. Those two atoms are 4.52 Å apart. Its largest moments, in μB, are 0.89 on N.", "energy_eV": {"HSE06": 10180.725}, "of_which_Kumagai_Oba_correction_eV": 0.202}, {"method": "HSE06", "charge": -2, "stable_for_fermi_levels_eV": [0.94, 2.42], "net_spin_μB": 0, "structure": "One N lies on a 4-fold site of Se, with 4 Zn at 1.95 to 2.02 Å. One N lies on a 4-fold site of Se, with 4 Zn at 1.95 to 2.01 Å. Those two atoms are 3.69 Å apart.", "energy_eV": {"HSE06": 10181.488}, "of_which_Kumagai_Oba_correction_eV": 0.645, "nearest_atoms": ["N 0.00 1.30 -1.30", "N 0.00 -1.30 1.30", "Zn 1.17 -2.41 2.41", "Zn 1.17 2.41 -2.41", "Zn -1.13 -0.25 2.50", "Zn -1.14 -2.50 0.25", "Zn -1.14 0.25 -2.50", "Zn -1.14 2.50 -0.25", "Zn 0.81 0.00 0.00"]}], "search": {"charges_tried": [-4, -3, -2, -1, 0, 1, 2, 3, 4], "r2SCAN_relaxations_in_the_small_cell": 478, "r2SCAN_relaxations_in_the_main_cell": 53, "HSE06_relaxations": 34}, "host_crystal": {"lattice": "relaxed in r²SCAN", "primitive_cell_Å": ["2.8330 -2.8330 0.0000", "-2.8330 0.0000 -2.8330", "2.8330 2.8330 0.0000"], "atoms_Å": ["Zn 0.0000 0.0000 0.0000", "Se 1.4165 -1.4165 -1.4165"], "static_permittivity_in_r2SCAN_xx_yy_zz": [9.5, 9.5, 9.5], "supercells": {"small": {"atoms": 64, "nearest_image_Å": 11.3}, "main": {"atoms": 216, "nearest_image_Å": 17.0, "matrix": [[-3, 0, 3], [-3, 0, -3], [-3, -6, -3]], "k_point": [0.23, -0.23, -0.25]}, "large": {"atoms": 440, "nearest_image_Å": 23.7}}}, "notes_on_the_results": {"notes_with_values_in_HSE06_unless_they_name_another_method": ["N_Se–N_Se(+2) has more of the host's atoms off their sites than at -2, so its further carriers may be held by the rearranged host as much as by the defect.", "N_Se–N_Se(+4) has a state in which atoms of the host have joined or left their sites, which isn't counted, whether the host or a guest holds the further holes. It would lie under the less positive charges for a Fermi level below 0.46 eV."]}, "run_times": ["search of many r²SCAN relaxations, four at a time, in the small cell, 11 runs (64 atoms): 686 to 4,515 s each on 16 vCPUs (AMD EPYC).", "r²SCAN relaxation, in the main cell: 73 s on 32 vCPUs (AMD EPYC).", "r²SCAN relaxation, in the main cell, 54 runs: 7 to 30 s each on one H100.", "HSE06 band edges, in the primitive cell (2 atoms): 11 s on 32 vCPUs (AMD EPYC).", "r²SCAN band edges, in the primitive cell, 2 runs (2 atoms): 5 to 31 s each on 32 vCPUs (AMD EPYC).", "HSE06 relaxation, in the main cell, 35 runs: 16 to 9,085 s each on one H100.", "r²SCAN relaxation, in the large cell, 4 runs: 13 to 34 s each on one H100."]}